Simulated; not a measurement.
{"formula": "SrHfN2", "space_group": "R-3m", "property": "Seebeck coefficient against doping and temperature", "of": {"carriers": "holes"}, "method": {"name": "Boltzmann equation at a constant relaxation time, on r²SCAN's bands with spin–orbit coupling", "program": "The DFT code and BoltzTraP2 26.3.1", "known_error": "In our tests on 18 doped crystals with gaps under 1 eV in r²SCAN, it missed 76 measured coefficients by 24 μV/K in the median, and nine in ten by under 100."}, "notes": ["The undoped values hang on the gap, and the coefficient above all on the assumption that electrons and holes have the same relaxation time. At 300 K they hold only for a perfect crystal, since a real one's defects can outnumber so few carriers.", "Each mass is that of one parabolic band with as many holes and the same conductivity or Seebeck coefficient. Those are of the holes alone, and count the undoped crystal's own among them.", "The values without an axis are for grains of all orientations side by side.", "While one sign of carrier conducts, the coefficient depends on how the relaxation time changes with energy, and not on its length. The second set of values has scattering in proportion to the density of states, which in doped crystals missed measurements by more, nearly always falling short, and sometimes had the wrong sign.", "Doping only moves the Fermi level in the static crystal's bands, which is crude at 10²¹ per cm³. Phonon drag and polarons are left out, and whether the crystal can be so doped or so heated isn't calculated.", "The remaining notes are on the crystal's structure and ground state.", "A real form can lie above another if it is made at high pressure or temperature. DFT can also misrank two forms, as r²SCAN puts rutile above anatase, and hcp Co above bcc."], "caution": "Some of these results are doubtful; see the notes after them.", "structure": {"cell": {"a": 3.341, "c": 17.712}, "sites": [["Sr", "3a", 0, 0, 0], ["Hf", "3b", 0, 0, 0.5], ["N", "6c", 0, 0, 0.2328]], "relaxed_in": "r²SCAN", "starting_structure": "a calculated one from the Materials Project"}, "values": {"net_doping_per_cm3": [1e+18, 1e+19, 1e+20, 1e+21], "seebeck_coefficient_microvolt_per_K": {"300 K": [426, 240, 111, 45], "600 K": [501, 367, 197, 98], "900 K": [-102, 355, 273, 147]}, "seebeck_coefficient_with_scattering_by_density_of_states_microvolt_per_K": {"300 K": [346, 161, 46, 3], "600 K": [410, 264, 103, 11], "900 K": [-154, 235, 155, 32]}, "seebeck_coefficient_by_axis_microvolt_per_K": {"a": {"300 K": [424, 239, 110, 42], "600 K": [511, 365, 194, 92], "900 K": [-47, 367, 267, 140]}, "c": {"300 K": [433, 246, 111, 56], "600 K": [460, 378, 210, 117], "900 K": [-241, 310, 298, 171]}}, "conductivity_over_relaxation_time_1e18_per_ohm_m_s": {"300 K": [0.051, 0.49, 4.3, 32], "600 K": [0.046, 0.43, 4.0, 31], "900 K": [0.25, 0.43, 3.6, 29]}, "conductivity_over_relaxation_time_by_axis_1e18_per_ohm_m_s": {"a": {"300 K": [0.064, 0.61, 5.3, 38], "600 K": [0.056, 0.53, 4.9, 36], "900 K": [0.27, 0.51, 4.3, 34]}, "c": {"300 K": [0.025, 0.25, 2.3, 21], "600 K": [0.025, 0.23, 2.2, 21], "900 K": [0.21, 0.26, 2.1, 20]}}, "undoped_seebeck_coefficient_microvolt_per_K": {"300 K": -392, "600 K": -255, "900 K": -201}, "undoped_seebeck_coefficient_with_scattering_by_density_of_states_microvolt_per_K": {"300 K": -120, "600 K": -214, "900 K": -229}, "undoped_seebeck_coefficient_by_axis_microvolt_per_K": {"a": {"300 K": -253, "600 K": -181, "900 K": -152}, "c": {"300 K": -738, "600 K": -435, "900 K": -317}}, "undoped_conductivity_over_relaxation_time_1e18_per_ohm_m_s": {"300 K": 2.1e-05, "600 K": 0.02, "900 K": 0.27}, "undoped_conductivity_over_relaxation_time_by_axis_1e18_per_ohm_m_s": {"a": {"300 K": 2.2e-05, "600 K": 0.021, "900 K": 0.28}, "c": {"300 K": 1.8e-05, "600 K": 0.017, "900 K": 0.24}}, "undoped_carriers_of_each_sign_per_cm3": {"300 K": 140000000000000.0, "600 K": 1.4e+17, "900 K": 2.1e+18}, "fermi_level_below_the_valence_band_top_eV": {"300 K": [-0.06, 0.01, 0.11, 0.33], "600 K": [-0.19, -0.07, 0.08, 0.31], "900 K": [-0.28, -0.17, 0.02, 0.27]}, "conductivity_mass_in_electron_masses": {"300 K": [0.55, 0.57, 0.66, 0.87], "600 K": [0.65, 0.66, 0.71, 0.9], "900 K": [0.75, 0.76, 0.79, 0.96]}, "seebeck_mass_in_electron_masses": {"300 K": [0.59, 0.63, 0.88, 1.5], "600 K": [0.85, 0.87, 1.0, 1.7], "900 K": [1.2, 1.2, 1.3, 2.0]}, "highest_power_factor_over_relaxation_time_1e10_W_per_m_K2_s": {"300 K": 6.5, "600 K": 30, "900 K": 64}, "doping_at_that_power_factor_per_cm3": {"300 K": 1e+21, "600 K": 1e+21, "900 K": 1e+21}, "seebeck_coefficient_at_that_power_factor_microvolt_per_K": {"300 K": 45, "600 K": 98, "900 K": 147}, "with_a_coefficient_of_at_least_100_microvolt_per_K": {"highest_power_factor_over_relaxation_time_1e10_W_per_m_K2_s": {"300 K": 5.4, "600 K": 28}, "doping_at_that_power_factor_per_cm3": {"300 K": 1e+20, "600 K": 9e+20}, "seebeck_coefficient_at_that_power_factor_microvolt_per_K": {"300 K": 101, "600 K": 101}}, "gap_of_these_bands_eV": 0.59}, "ground_state": {"method": "r²SCAN", "program": "dft", "energy_above_hull_meV_per_atom": 17, "magnetic_order": "none"}, "notes_on_the_results": {"notes": ["The undoped crystal's own electrons and holes change the coefficient by 10 μV/K or more up to 10¹⁸ per cm³ at 600 K and up to 10¹⁹ at 900 K, and the second set's often at heavier doping and lower temperature too. Those values, of which some even have their sign reversed, hang on the gap, and on giving electrons and holes the same relaxation time. r²SCAN usually makes a gap too narrow. HSE06 gives these bands a gap of 1.13 eV.", "The bands have a gap of 0.59 eV, against a gap of 0.63 eV without spin–orbit coupling.", "Within 0.3 eV of their top, the valence bands have maxima at Γ (one valley), at Γ (one valley, 0.09 eV lower) and at Γ (one valley, 0.25 eV lower).", "The sums count the calculated bands' states within 1.2 eV of the band edges, with BoltzTraP2's limit on the Fermi function's argument (fd._FD_XMAX) set to 60. For the second set, our script finds the mean squared velocity at each energy in bins of 0.005 meV, on up to eight randomly shifted k-meshes.", "BoltzTraP2 interpolated the bands from 256 k-points that symmetry leaves distinct, and misses further points near the edges by about 1 meV. As a check, the sums were repeated with those further points in the interpolation, with other random shifts. That changes the given tables of Seebeck coefficients and conductivities by 2% or less, with a coefficient's size taken as at least 86 μV/K and at most 500.", "The highest power factor is sought among the dopings of 10¹⁷ to 10²¹ per cm³ that give the coefficient the carriers' own sign, and leave the Fermi level within 0.5 eV of the gap. At 300, 600 and 900 K it is still rising at one of those limits. At 300 and 600 K its coefficient is under 100 μV/K in size, so the carriers' own conduction of heat would leave a poor thermoelectric.", "The remaining notes are on the crystal's structure and ground state.", "The crystal lies 17 meV per atom above another structure of this formula, one from the Materials Project in space group P4/nmm.", "At its size, the gap in r²SCAN is typically 20 to 40% too narrow, by our tests, and can be under half the real one."]}, "run_times": {"this_property": ["r²SCAN+SOC single point with band energies, 2 runs (4 atoms, 432 k-points): 19 s (bands at 98 k-points) and 19 s (bands at 88 k-points) on 4 vCPUs (AMD EPYC).", "r²SCAN+SOC single point with band energies (4 atoms, 432 k-points, bands at 110 k-points): 9 s on 16 vCPUs (AMD EPYC).", "BoltzTraP2, band interpolation and Boltzmann transport, 2 runs (4 atoms, 4 bands): 14 s (256 irreducible k-points) and 17 s (296 irreducible k-points) on 4 vCPUs (AMD EPYC).", "BoltzTraP2, band interpolation and search for valleys (4 atoms, 4 bands, 256 irreducible k-points): 6 s on 4 vCPUs (AMD EPYC).", "Together these used 7.4 vCPU-minutes."]}}